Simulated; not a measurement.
{"title": "Infrared bands before and after a step. Ligand exchange on a hydrogen-ended face, on Si(100)-(2×1), with one H on each dimer atom: Ir(acac)₃ binds at Si–H and loses acac as Hacac", "sort": "ligand exchange on a hydrogen-ended face", "process": "Steps of this sort occur in a precursor's half-cycle of atomic layer deposition. These molecules and this surface are one of many combinations that were calculated for comparison, and need not be a working process.", "equation": "Si–H* + Ir(acac)₃ → Si–Ir(acac)₂* + Hacac", "notation": "A star marks what is bound to the surface. acac is acetylacetonato.", "surface": "Si(100)-(2×1), with one H on each dimer atom", "molecules": ["Ir(acac)₃, tris(acetylacetonato)iridium", "Hacac, acetylacetone (enol)"], "series": [{"series": "on several surfaces: Ir(acac)₃ binds at X–H and loses acac as Hacac", "what_changes": "the surface", "here": "Si(100)-(2×1), with one H on each dimer atom"}, {"series": "on Si(100)-(2×1), with one H on each dimer atom: M(acac)₃ binds at Si–H and loses acac as Hacac", "what_changes": "the central atom M", "here": "Ir"}], "method": {"structures": "The slab was cut from the bulk crystal, with 7 atomic layers and an H-capped back. The lowest 2 layers and their H are held. The cell has r²SCAN+rVV10's own lattice constants. This is the flat monohydride, whereas a wafer that was last cleaned in HF is rougher and richer in H. A learned potential (or in a few steps a rule) proposed the step's product, and r²SCAN+rVV10 in our DFT code relaxed it and the surface before the step. Lower forms may exist. The periodic cell is 10.87 by 10.87 Å at 90°, with about 10 Å of vacuum along z. For this record each method relaxed all but the 32 held atoms again, in that same cell, by our quasi-Newton optimiser on VASP's forces, to 0.015 eV/Å unless a doubt says otherwise.", "dft": "Plane-wave PAW DFT in VASP 6.6.1, with a cutoff of 520 eV, a 2×2 mesh of k-points shifted from Γ by 0.5 and 0.5 of a step, Gaussian smearing of 0.01 eV, a dipole correction, and no spin unless a note says so. A value is r²SCAN+rVV10's unless it names another method.", "vibrations": "Each method's force constants are from central differences of its forces, at ±0.03 Å, or ±0.015 Å for an H on C, N, O, F or another H. Only the atoms whose positions are listed move: the added and the reacting groups, some other groups whose bond to H the step stretches, shortens or turns, and some of the atoms that hold them. The others are held in place, and atoms that a translation of the slab relates share their constants.", "bands": "A band gathers nearby modes with one assignment, and gives their summed intensity and their mean wavenumber, weighted by the intensities of r²SCAN+rVV10's modes. Another method's modes, and those with every moving H replaced by D, are matched by overlap, and left out where that is poor. Modes under 300 cm⁻¹ aren't given, nor the slab's own, nor most that are dark because like groups move out of phase. A band's coupling is the kinetic energy that the held neighbours would have as free masses, as a share of its own. It's stated from 4%, where the band is less sure, and the band is left out from 8%, or from 30% for a ligand's own motion. Some that are given still lie among the slab's own phonons, and would mix with them.", "assignments": "Our code makes the assignments, by each bond's share of the potential energy and the bends' kinetic energies. Shares are rough for bends, and for bonds in a ring or a bridge, so a name with a share under half is unsure too. “On” lists a group's bonded neighbours, and a dash says nothing of a bond's order. Symmetric and antisymmetric compare a bridge's bonds to like atoms, and otherwise the like bonds of the atom that is named first. A skeletal bend changes the directions of the named atom's bonds to heavy atoms. Its share is scaled down above 1100 cm⁻¹, where such motion is mostly recoil. A force constant is the Cartesian one between the bond's two atoms, along the bond, and not a valence one.", "intensities": "An intensity is the usual double-harmonic one, per mole of cells, for only the named directions of the field. The normal one is from the slope of the whole cell's dipole, so it includes the slab's screening, and is that for a field in the vacuum. That slope is found from the forces in fields of ±0.1 V/Å. The in-plane one sums both directions, from PBEsol's Born charges by perturbation theory, with no dipole correction. These are rough on so few k-points, and what their sum misses zero by is taken off the slab's own heavy atoms.", "anharmonicity": "“With anharmonicity” is an estimate for stretches of H, which takes each bond as a Morse oscillator whose exponent is from DFT's forces at ±0.06 Å, with one exponent for all of a carbon's H. It's rough for hydrogen-bonded groups."}, "known_errors": ["Against 31 measured bands of groups on semiconductors, r²SCAN+rVV10's wavenumbers (with anharmonicity for stretches of H, and otherwise harmonic) are a median 0.6% off, or 12 cm⁻¹, with 12 too high. 30 are within 6%, and the worst is 7% off. Of 23 differences of 20 cm⁻¹ or more between like bands, 23 have the right sign, and their median error is 30%. That passed our marks, which were a median of 2.5%, nine in ten within 6%, four signs in five, and differences to 50%.", "Intensities weren't checked on surfaces. In 21 measured bands of 8 small gases, r²SCAN+rVV10's are a median 18% off, and lie between 0.7 and 1.6 times the measured ones, which are themselves unsure by 10 to 20%.", "On 10 structures, letting one more shell of atoms move moved the bands above 1200 cm⁻¹ by a median of under 0.1% (at most 0.9%), and moved or split the lower ones by a median 0.7% (at most 7.4%). The former's intensities of over 10 km/mol changed by a median of under 1% (at most 87%).", "On 10 structures, a cutoff of 800 eV with finer grids (or on a metal a finer k-mesh and semicore shells) moved the bands above 1200 cm⁻¹ by a median 0.4% (at most 0.9%), and moved or split the lower ones by a median 0.2% (at most 2.1%). The former's intensities of over 10 km/mol changed by a median 3% (at most 25%).", "Wavenumbers are unscaled, and are for this one structure at rest, with its periodic images moving in phase. Overtones, Fermi resonances, line widths, temperature, other conformers and sites, and coupling to groups that are held are all left out."], "before_the_step": {"moving_atoms": "Si₅H₅", "modes_given": "15 of 30", "bands": [{"assignment": "Si–H stretch of SiH on three Si", "at": "Si49 Si50 Si52 Si54 Si55", "modes": 5, "harmonic_per_cm": {"r²SCAN+rVV10": 2157, "rev-vdW-DF2": 2082, "PBEsol": 2096}, "range_per_cm": [2151, 2162], "by_field_per_cm": {"normal": 2162, "in_plane": 2153}, "with_anharmonicity_per_cm": 2076, "harmonic_with_D_per_cm": 1551, "bond_Å": {"r²SCAN+rVV10": 1.493, "rev-vdW-DF2": 1.505, "PBEsol": 1.506}, "force_constant_eV_per_Å2": 16.1}, {"assignment": "bend of SiH on three Si", "at": "Si49 Si50 Si52 Si54 Si55", "modes": 10, "harmonic_per_cm": {"r²SCAN+rVV10": 622, "rev-vdW-DF2": 595, "PBEsol": 585}, "range_per_cm": [599, 634], "harmonic_with_D_per_cm": 460, "normal_intensity_km_per_mol": {"r²SCAN+rVV10": 1.1, "rev-vdW-DF2": 1.0, "PBEsol": 0.7}}], "agreement": "rev-vdW-DF2's wavenumbers lie a mean 3.9% below r²SCAN+rVV10's. PBEsol's wavenumbers lie a mean 4.4% below r²SCAN+rVV10's.", "positions_Å": "Si49 3.23 4.93 13.69; Si50 5.94 7.65 13.69; Si52 4.93 3.23 13.69; Si54 10.36 8.66 13.69; Si55 8.66 10.36 13.69; H73 2.85 5.31 15.09; H74 5.56 8.02 15.09; H76 5.31 2.85 15.09; H78 10.74 8.28 15.09; H79 8.28 10.74 15.09"}, "after_the_step": {"moving_atoms": "IrSi₅C₁₀H₁₈O₄", "modes_given": "74 of 114", "bands": [{"assignment": "C–H stretch of CH on two C", "at": "C99 C113", "modes": 2, "harmonic_per_cm": {"r²SCAN+rVV10": 3178, "rev-vdW-DF2": 3095, "PBEsol": 3106}, "with_anharmonicity_per_cm": 3051, "harmonic_with_D_per_cm": 2345, "normal_intensity_km_per_mol": {"r²SCAN+rVV10": 3.1, "rev-vdW-DF2": 2.7, "PBEsol": 2.0}, "in_plane_intensity_km_per_mol": {"PBEsol": 23}, "bond_Å": {"r²SCAN+rVV10": 1.083, "rev-vdW-DF2": 1.092, "PBEsol": 1.094}, "force_constant_eV_per_Å2": 32.5}, {"assignment": "antisymmetric C–H stretch of CH₃ on C", "at": "C96 C101 C110 C115", "modes": 4, "harmonic_per_cm": {"r²SCAN+rVV10": 3134, "rev-vdW-DF2": 3046, "PBEsol": 3064}, "range_per_cm": [3130, 3159], "with_anharmonicity_per_cm": 3007, "harmonic_with_D_per_cm": 2323, "normal_intensity_km_per_mol": {"r²SCAN+rVV10": 2.9, "rev-vdW-DF2": 2.7, "PBEsol": 1.5}, "in_plane_intensity_km_per_mol": {"PBEsol": 40}, "bond_Å": {"r²SCAN+rVV10": 1.09, "rev-vdW-DF2": 1.098, "PBEsol": 1.1}, "force_constant_eV_per_Å2": 30.7}, {"assignment": "antisymmetric C–H stretch of CH₃ on C", "at": "C96 C101 C110 C115", "modes": 4, "harmonic_per_cm": {"r²SCAN+rVV10": 3090, "rev-vdW-DF2": 3003, "PBEsol": 3021}, "with_anharmonicity_per_cm": 2963, "harmonic_with_D_per_cm": 2284, "normal_intensity_km_per_mol": {"r²SCAN+rVV10": 8.4, "rev-vdW-DF2": 8.6, "PBEsol": 4.9}, "in_plane_intensity_km_per_mol": {"PBEsol": 13}, "bond_Å": {"r²SCAN+rVV10": 1.093, "rev-vdW-DF2": 1.102, "PBEsol": 1.103}, "force_constant_eV_per_Å2": 29.9}, {"assignment": "symmetric C–H stretch of CH₃ on C", "at": "C96 C101 C110 C115", "modes": 4, "harmonic_per_cm": {"r²SCAN+rVV10": 3020, "rev-vdW-DF2": 2941, "PBEsol": 2946}, "range_per_cm": [3018, 3029], "with_anharmonicity_per_cm": 2893, "harmonic_with_D_per_cm": 2172, "normal_intensity_km_per_mol": {"r²SCAN+rVV10": 4.6, "rev-vdW-DF2": 4.4, "PBEsol": 3.9}, "in_plane_intensity_km_per_mol": {"PBEsol": 20}, "bond_Å": {"r²SCAN+rVV10": 1.093, "rev-vdW-DF2": 1.102, "PBEsol": 1.104}, "force_constant_eV_per_Å2": 29.8}, {"assignment": "Si–H stretch of SiH on three Si", "at": "Si52", "modes": 1, "harmonic_per_cm": {"r²SCAN+rVV10": 2262, "rev-vdW-DF2": 2190, "PBEsol": 2157}, "with_anharmonicity_per_cm": 2191, "harmonic_with_D_per_cm": 1625, "bond_Å": {"r²SCAN+rVV10": 1.48, "rev-vdW-DF2": 1.491, "PBEsol": 1.499}, "force_constant_eV_per_Å2": 16.9}, {"assignment": "Si–H stretch of SiH on three Si", "at": "Si50 Si54", "modes": 2, "harmonic_per_cm": {"r²SCAN+rVV10": 2209, "rev-vdW-DF2": 2136, "PBEsol": 2126}, "range_per_cm": [2204, 2219], "with_anharmonicity_per_cm": 2133, "harmonic_with_D_per_cm": 1588, "bond_Å": {"r²SCAN+rVV10": 1.485, "rev-vdW-DF2": 1.497, "PBEsol": 1.502}, "force_constant_eV_per_Å2": 16.5}, {"assignment": "Si–H stretch of SiH on three Si", "at": "Si49", "modes": 1, "harmonic_per_cm": {"r²SCAN+rVV10": 2129, "rev-vdW-DF2": 2049, "PBEsol": 2072}, "with_anharmonicity_per_cm": 2048, "harmonic_with_D_per_cm": 1531, "bond_Å": {"r²SCAN+rVV10": 1.497, "rev-vdW-DF2": 1.511, "PBEsol": 1.51}, "force_constant_eV_per_Å2": 15.6}, {"assignment": "C–O stretch of O on C and Ir", "at": "O98 O102 O112 O116", "share_percent": 44, "mixed_with": "C–C stretch of CH on two C (19%)", "modes": 2, "harmonic_per_cm": {"r²SCAN+rVV10": 1552, "rev-vdW-DF2": 1509, "PBEsol": 1524}, "range_per_cm": [1551, 1568], "by_field_per_cm": {"normal": 1567, "in_plane": 1552}, "harmonic_with_D_per_cm": 1530, "bond_Å": {"r²SCAN+rVV10": 1.281, "rev-vdW-DF2": 1.291, "PBEsol": 1.287}, "force_constant_eV_per_Å2": 40.3}, {"assignment": "C–C stretch of CH on two C", "at": "C99 C113", "share_percent": 43, "mixed_with": "bend of CH on two C (29%)", "modes": 2, "harmonic_per_cm": {"r²SCAN+rVV10": 1540, "rev-vdW-DF2": 1500, "PBEsol": 1515}, "range_per_cm": [1540, 1549], "harmonic_with_D_per_cm": 1500, "normal_intensity_km_per_mol": {"r²SCAN+rVV10": 1.7, "rev-vdW-DF2": 3.4, "PBEsol": 1.0}, "in_plane_intensity_km_per_mol": {"PBEsol": 930}, "bond_Å": {"r²SCAN+rVV10": 1.401, "rev-vdW-DF2": 1.407, "PBEsol": 1.403}, "force_constant_eV_per_Å2": 28.0}, {"assignment": "antisymmetric deformation of CH₃ on C", "at": "C96 C101 C110 C115", "share_percent": 74, "mixed_with": "C–O stretch of O on C and Ir (11%)", "modes": 9, "harmonic_per_cm": {"r²SCAN+rVV10": 1448, "rev-vdW-DF2": 1408, "PBEsol": 1387}, "range_per_cm": [1427, 1483], "by_field_per_cm": {"normal": 1457, "in_plane": 1448}, "harmonic_with_D_per_cm": 1045, "normal_intensity_km_per_mol": {"r²SCAN+rVV10": 33, "rev-vdW-DF2": 29, "PBEsol": 30}, "in_plane_intensity_km_per_mol": {"PBEsol": 420}}, {"assignment": "C–O stretch of O on C and Ir", "at": "O98 O102 O112 O116", "share_percent": 44, "mixed_with": "antisymmetric deformation of CH₃ on C (23%); C–C stretch of CH on two C (20%)", "modes": 1, "harmonic_per_cm": {"r²SCAN+rVV10": 1410, "rev-vdW-DF2": 1374, "PBEsol": 1371}, "harmonic_with_D_per_cm": 1404, "normal_intensity_km_per_mol": {"r²SCAN+rVV10": 0.0, "rev-vdW-DF2": 0.0, "PBEsol": 0.8}, "bond_Å": {"r²SCAN+rVV10": 1.281, "rev-vdW-DF2": 1.291, "PBEsol": 1.287}, "force_constant_eV_per_Å2": 40.3}, {"assignment": "umbrella of CH₃ on C", "at": "C96 C101 C110 C115", "modes": 4, "harmonic_per_cm": {"r²SCAN+rVV10": 1374, "rev-vdW-DF2": 1342, "PBEsol": 1319}, "range_per_cm": [1371, 1377], "normal_intensity_km_per_mol": {"r²SCAN+rVV10": 1.2, "rev-vdW-DF2": 1.2, "PBEsol": 1.5}, "in_plane_intensity_km_per_mol": {"PBEsol": 100}}, {"assignment": "C–C stretch of CH₃ on C", "at": "C96 C101 C110 C115", "share_percent": 34, "modes": 2, "harmonic_per_cm": {"r²SCAN+rVV10": 1290, "rev-vdW-DF2": 1260, "PBEsol": 1267}, "harmonic_with_D_per_cm": 1308, "normal_intensity_km_per_mol": {"r²SCAN+rVV10": 4.2, "rev-vdW-DF2": 3.9, "PBEsol": 1.7}, "in_plane_intensity_km_per_mol": {"PBEsol": 58}, "bond_Å": {"r²SCAN+rVV10": 1.499, "rev-vdW-DF2": 1.505, "PBEsol": 1.497}, "force_constant_eV_per_Å2": 19.4}, {"assignment": "bend of CH on two C", "at": "C99 C113", "share_percent": 53, "modes": 2, "harmonic_per_cm": {"r²SCAN+rVV10": 1215, "rev-vdW-DF2": 1183, "PBEsol": 1169}, "harmonic_with_D_per_cm": 956, "normal_intensity_km_per_mol": {"r²SCAN+rVV10": 0.2, "rev-vdW-DF2": 0.2, "PBEsol": 0.1}, "in_plane_intensity_km_per_mol": {"PBEsol": 23}}, {"assignment": "rock of CH₃ on C", "at": "C96 C101 C110 C115", "share_percent": 68, "mixed_with": "skeletal bend at C on two C and O (16%)", "modes": 8, "harmonic_per_cm": {"r²SCAN+rVV10": 1034, "rev-vdW-DF2": 1005, "PBEsol": 993}, "range_per_cm": [1023, 1046], "by_field_per_cm": {"normal": 1026, "in_plane": 1036}, "harmonic_with_D_per_cm": 895, "normal_intensity_km_per_mol": {"r²SCAN+rVV10": 11, "rev-vdW-DF2": 8.8, "PBEsol": 10}, "in_plane_intensity_km_per_mol": {"PBEsol": 63}}, {"assignment": "C–C stretch of CH₃ on C", "at": "C96 C101 C110 C115", "share_percent": 67, "modes": 2, "harmonic_per_cm": {"r²SCAN+rVV10": 965, "rev-vdW-DF2": 941, "PBEsol": 954}, "harmonic_with_D_per_cm": 877, "normal_intensity_km_per_mol": {"r²SCAN+rVV10": 0.5, "rev-vdW-DF2": 0.4, "PBEsol": 0.8}, "in_plane_intensity_km_per_mol": {"PBEsol": 30}, "bond_Å": {"r²SCAN+rVV10": 1.499, "rev-vdW-DF2": 1.505, "PBEsol": 1.497}, "force_constant_eV_per_Å2": 19.4}, {"assignment": "bend of CH on two C", "at": "C99 C113", "modes": 2, "harmonic_per_cm": {"r²SCAN+rVV10": 789, "rev-vdW-DF2": 767, "PBEsol": 763}, "normal_intensity_km_per_mol": {"r²SCAN+rVV10": 20, "rev-vdW-DF2": 17, "PBEsol": 17}, "in_plane_intensity_km_per_mol": {"PBEsol": 25}}, {"assignment": "bend of SiH on three Si", "at": "Si54", "modes": 1, "harmonic_per_cm": {"r²SCAN+rVV10": 683, "rev-vdW-DF2": 653, "PBEsol": 639}, "harmonic_with_D_per_cm": 500, "normal_intensity_km_per_mol": {"r²SCAN+rVV10": 0.0, "rev-vdW-DF2": 0.0, "PBEsol": 0.0}}, {"assignment": "skeletal bend at C on two C and O", "at": "C97 C100 C111 C114", "share_percent": 50, "mixed_with": "rock of CH₃ on C (14%); antisymmetric Ir–O stretch of O on C and Ir (11%)", "modes": 6, "harmonic_per_cm": {"r²SCAN+rVV10": 667, "rev-vdW-DF2": 646, "PBEsol": 651}, "range_per_cm": [642, 712], "harmonic_with_D_per_cm": 624, "normal_intensity_km_per_mol": {"r²SCAN+rVV10": 2.1, "rev-vdW-DF2": 1.5, "PBEsol": 1.0}, "in_plane_intensity_km_per_mol": {"PBEsol": 180}}, {"assignment": "bend of SiH on three Si", "at": "Si49 Si50 Si52 Si54", "modes": 7, "harmonic_per_cm": {"r²SCAN+rVV10": 617, "rev-vdW-DF2": 588, "PBEsol": 578}, "range_per_cm": [582, 628], "harmonic_with_D_per_cm": 457, "normal_intensity_km_per_mol": {"r²SCAN+rVV10": 0.6, "rev-vdW-DF2": 0.7, "PBEsol": 0.8}}, {"assignment": "skeletal bend at C on two C and O", "at": "C97 C100 C111 C114", "share_percent": 59, "mixed_with": "rock of CH₃ on C (33%)", "modes": 2, "harmonic_per_cm": {"r²SCAN+rVV10": 552, "rev-vdW-DF2": 528, "PBEsol": 526}, "harmonic_with_D_per_cm": 490, "normal_intensity_km_per_mol": {"r²SCAN+rVV10": 0.3, "rev-vdW-DF2": 0.4, "PBEsol": 0.4}, "in_plane_intensity_km_per_mol": {"PBEsol": 6.5}}, {"assignment": "antisymmetric Ir–O stretch of O on C and Ir", "at": "O98 O102 O112 O116", "share_percent": 47, "mixed_with": "C–C stretch of CH₃ on C (20%)", "modes": 1, "harmonic_per_cm": {"r²SCAN+rVV10": 469, "rev-vdW-DF2": 457, "PBEsol": 465}, "harmonic_with_D_per_cm": 445, "normal_intensity_km_per_mol": {"r²SCAN+rVV10": 0.2, "rev-vdW-DF2": 0.1, "PBEsol": 0.1}, "bond_Å": {"r²SCAN+rVV10": 2.006, "rev-vdW-DF2": 2.012, "PBEsol": 1.995}, "force_constant_eV_per_Å2": 11.3}, {"assignment": "skeletal bend at C on two C and O", "at": "C97 C100 C111 C114", "share_percent": 47, "mixed_with": "skeletal bend at Ir on four O and Si (33%)", "modes": 2, "harmonic_per_cm": {"r²SCAN+rVV10": 449, "rev-vdW-DF2": 436, "PBEsol": 433}, "range_per_cm": [424, 454], "harmonic_with_D_per_cm": 411, "normal_intensity_km_per_mol": {"r²SCAN+rVV10": 0.0, "rev-vdW-DF2": 0.0, "PBEsol": 0.3}, "in_plane_intensity_km_per_mol": {"PBEsol": 1.7}}, {"assignment": "Ir–Si stretch of Si on Ir and three Si", "at": "Si55", "share_percent": 60, "mixed_with": "motion of the slab's own bonds (38%)", "coupling_percent": 6, "modes": 1, "harmonic_per_cm": {"r²SCAN+rVV10": 416, "rev-vdW-DF2": 401, "PBEsol": 406}, "harmonic_with_D_per_cm": 408, "bond_Å": {"r²SCAN+rVV10": 2.308, "rev-vdW-DF2": 2.326, "PBEsol": 2.314}, "force_constant_eV_per_Å2": 9.6}], "strongest_left_out_for_their_coupling": ["antisymmetric Ir–O stretch of O on C and Ir"], "agreement": "rev-vdW-DF2's wavenumbers lie a mean 3.0% below r²SCAN+rVV10's, and it agrees on the order of 47 of 47 pairs of bands 20 to 200 cm⁻¹ apart. PBEsol's wavenumbers lie a mean 3.1% below r²SCAN+rVV10's, and it agrees on the order of 47 of 47 pairs of bands 20 to 200 cm⁻¹ apart.", "positions_Å": "Si49 3.21 4.95 13.64; Si50 5.94 7.60 13.68; Si52 4.89 3.25 13.62; Si54 10.43 8.62 13.64; Si55 8.71 10.32 13.90; H73 2.85 5.31 15.04; H74 5.53 7.83 15.08; H76 5.20 2.86 15.01; H78 10.99 8.15 14.94; Ir81 8.39 10.62 16.16; C96 12.16 11.74 17.73; C97 11.07 10.84 17.22; O98 10.16 11.46 16.56; C99 11.10 9.47 17.49; C100 10.12 8.52 17.17; C101 10.34 7.07 17.51; O102 8.99 8.75 16.60; H103 12.79 11.24 18.46; H104 12.77 12.09 16.90; H105 11.70 12.62 18.18; H106 11.96 9.10 18.03; H107 9.44 6.67 17.98; H108 11.20 6.93 18.15; H109 10.49 6.51 16.58; C110 4.32 9.67 16.89; C111 5.55 10.50 16.65; O112 6.56 9.82 16.25; C113 5.53 11.87 16.91; C114 6.58 12.78 16.72; C115 6.42 14.20 17.17; O116 7.74 12.52 16.24; H117 3.96 9.27 15.94; H118 3.52 10.24 17.35; H119 4.58 8.81 17.51; H120 4.60 12.28 17.29; H121 5.38 14.47 17.33; H122 6.96 14.33 18.12; H123 6.87 14.88 16.44"}, "difference_spectrum": {"about": "r²SCAN+rVV10's harmonic spectrum of the moving groups alone, after the step less before, for a field along the normal, with Gaussian lines 20 cm⁻¹ wide at half height. These are its largest peaks above 1110 cm⁻¹ that come from the bands given, each as the km/mol of one line of the same height. A band that only shifts makes a loss beside a gain, though one of the two can be too low or too weak to be listed. Gases aren't included. Nor are any groups that were held, whose intensities can change by as much or more, as an adsorbate screens or turns them.", "peaks": [{"per_cm": 3178, "gain": 3.2, "mostly": "C–H stretch of CH on two C"}, {"per_cm": 3132, "gain": 2.6, "mostly": "antisymmetric C–H stretch of CH₃ on C"}, {"per_cm": 3090, "gain": 8.3, "mostly": "antisymmetric C–H stretch of CH₃ on C"}, {"per_cm": 3019, "gain": 4.5, "mostly": "symmetric C–H stretch of CH₃ on C"}, {"per_cm": 2262, "mostly": "Si–H stretch of SiH on three Si"}, {"per_cm": 2208, "mostly": "Si–H stretch of SiH on three Si"}, {"per_cm": 2162, "mostly": "Si–H stretch of SiH on three Si"}, {"per_cm": 2129, "mostly": "Si–H stretch of SiH on three Si"}, {"per_cm": 1567, "mostly": "C–O stretch of O on C and Ir"}, {"per_cm": 1458, "gain": 25, "mostly": "antisymmetric deformation of CH₃ on C"}, {"per_cm": 1373, "gain": 1.2, "mostly": "umbrella of CH₃ on C"}, {"per_cm": 1291, "gain": 4.2, "mostly": "C–C stretch of CH₃ on C"}], "held_groups": "By PBEsol's forces in fields of ±0.1 V/Å, and with each bond as a local mode, the held bonds' stretches' summed normal intensity goes from 41 to 28 km/mol for 3 Si–H."}, "run_times": ["r²SCAN+rVV10 relaxation in VASP, after a rough warm-up in PBEsol, 2 runs (80 to 108 atoms): 353 to 5,655 s each on 32 vCPUs (AMD EPYC).", "r²SCAN+rVV10 force constants and dipole derivatives by finite differences in VASP, after a rough warm-up in PBEsol, 12 runs (80 to 108 atoms): 1,901 to 9,034 s each on 32 vCPUs (AMD EPYC, Intel Xeon).", "r²SCAN+rVV10 forces in two fields along the normal in VASP, after a rough warm-up in PBEsol, 2 runs (80 to 108 atoms): 317 to 2,018 s each on 32 vCPUs (AMD EPYC).", "rev-vdW-DF2 relaxation in VASP, after a rough warm-up in PBEsol, 2 runs (80 to 108 atoms): 439 to 4,596 s each on 16 vCPUs (AMD EPYC, Intel Xeon).", "rev-vdW-DF2 force constants and dipole derivatives by finite differences in VASP, after a rough warm-up in PBEsol, 7 runs (80 to 108 atoms): 1,342 to 11,158 s each on 16 vCPUs (AMD EPYC, Intel Xeon).", "rev-vdW-DF2 forces in two fields along the normal in VASP, after a rough warm-up in PBEsol, 2 runs (80 to 108 atoms): 817 to 2,347 s each on 16 vCPUs (AMD EPYC, Intel Xeon).", "PBEsol relaxation in VASP, after a rough warm-up in PBEsol, 2 runs (80 to 108 atoms): 270 to 3,723 s each on 16 vCPUs (AMD EPYC).", "PBEsol force constants and dipole derivatives by finite differences in VASP, after a rough warm-up in PBEsol, 7 runs (80 to 108 atoms): 637 to 7,698 s each on 16 vCPUs (AMD EPYC).", "PBEsol Born charges by perturbation theory in VASP, after a rough warm-up in PBEsol, 2 runs (80 to 108 atoms): 1,033 to 2,371 s each on 16 vCPUs (Intel Xeon).", "PBEsol forces in two fields along the normal in VASP, after a rough warm-up in PBEsol, 2 runs (80 to 108 atoms): 228 to 733 s each on 16 vCPUs (AMD EPYC)."]}